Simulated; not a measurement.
{"formula": "Sc16O15", "space_group": "R-3m", "property": "surface energy and work function", "of": {"face": "(0 0 0 1)", "terminations": ["3 O, with 4 Sc at 1.30 Å beneath it as cut", "4 Sc, with 4 O at 1.29 Å and 4 Sc at 2.54 Å beneath it as cut"]}, "method": {"name": "r²SCAN on a slab", "program": "dft", "known_error": "In our r²SCAN tests, work functions were 0.2 eV too low on average and up to 0.7 (37 faces of 16 crystals), and five elements' mean surface energies within 21% of measurement; compounds' are untested."}, "notes": ["The surface stress is rough: in our test on one face of a metal, it went from 0.8 to 1.9 N/m with the mesh and the thickness.", "The cut breaks 34.9 Sc–Sc (3.14 to 3.19 Å) and 26.2 Sc–O (2.21 to 2.24 Å) bonds per nm², for the two new faces together.", "The slab's two sides differ, so its energy and stress are their means, and any pair of numbers is in the order of the terminations.", "The slab is bare and stoichiometric. A learned potential (PET-OMat) chose its cut and starting positions, from which r²SCAN relaxed it, with its middle held. A reconstruction may have been missed, and no other thickness was tried."], "caution": "Some of these results are doubtful; see the notes after them.", "structure": {"cell": {"a": 6.297, "c": 30.786}, "sites": [["Sc", "6c", 0, 0, 0.1256], ["Sc", "6c", 0, 0, 0.3765], ["Sc", "18h", 0.1659, 0.8341, 0.2091], ["Sc", "18h", 0.167, 0.833, 0.9581], ["O", "3a", 0, 0, 0], ["O", "6c", 0, 0, 0.2506], ["O", "9d", 0.5, 0, 0.5], ["O", "9e", 0.5, 0, 0], ["O", "18h", 0.1632, 0.8368, 0.0827]], "relaxed_in": "r²SCAN", "starting_structure": "a calculated one from the Materials Project", "slab": {"atoms": 31, "thickness_A": 10.3, "surface_cell": {"a": 6.3, "b": 6.3, "gamma": 120.0}}}, "values": {"mean_surface_energy_J_per_m2": 1.35, "work_function_eV": [3.99, 4.08], "mean_tensile_surface_stress_averaged_over_directions_N_per_m": -0.8, "outer_atoms_move_out_from_slab_middle_A": [{"O": -0.33}, {"Sc": 0.05}]}, "ground_state": {"method": "r²SCAN", "program": "dft", "energy_above_hull_meV_per_atom": 86, "magnetic_order": "none"}, "notes_on_the_results": {"notes": ["Those differ slightly, which adds to the error of any difference between the runs, and can by itself fail a check.", "Another cut of this face gives 1.69 J/m², as the mean of its two sides.", "Another cut of this face gives 1.32 J/m²."]}, "run_times": {"this_property": ["The learned potential PET-OMat, first guess at the structure, which DFT may not use (31 atoms): 11 s on 4 vCPUs (AMD EPYC).", "The learned potential PET-OMat, screening and relaxations of candidate slabs, 4 runs: from 49 s (at most 112 atoms, 1 face) to 2.4 min (at most 200 atoms, 7 faces) on 16 vCPUs, summing to 6.5 min.", "r²SCAN relaxation in a fixed cell (93 atoms, 18 k-points, cell with vacuum, 8 steps): 65 s on one H100 GPU.", "r²SCAN single point (93 atoms, 45 k-points, cell with vacuum): 20 s on one H100 GPU.", "r²SCAN single point, 8 runs: from 41 s (31 atoms, 81 k-points, cell with vacuum) to 5.1 min (62 atoms, 45 k-points, cell with vacuum) on 16 vCPUs (Intel Xeon), summing to 19 min.", "r²SCAN single point (31 atoms, 585 k-points): 6.2 min on 4 vCPUs (Intel Xeon 6975P-C).", "r²SCAN relaxation in a fixed cell, 5 runs (cell with vacuum): from 27 s (31 atoms, 36 k-points, 6 steps) to 6.0 min (62 atoms, 24 k-points, 8 steps) on 16 vCPUs, summing to 16 min.", "Together these used 12 vCPU-hours and 85 s of an H100.", "These runs were for 6 cuts of its faces together."]}}